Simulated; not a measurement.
{"formula": "NiPt3Al2", "space_group": "Cmmm", "property": "relaxed structure and formation energy", "method": {"name": "r²SCAN", "program": "our DFT code", "known_error": "On alloys and other crystals with few anions or none in our tests, it missed measured formation enthalpies by 0.05 eV per atom and volumes by 1.5% on average. Its competing phases and elements may have used one too. Put on one zero, their energies agreed within 0.13 meV per atom in nine of ten, but about one magnetic run in fifty ended in another state."}, "notes": ["A learned potential took the relaxation's first steps, and DFT finished it. No distortion of lower symmetry was looked for, except any that an order of spins or orbitals brings, so the crystal may be unstable against one.", "The values with spin–orbit coupling rest on a further run, with no atom moved. All the others leave it out. In our tests on six compounds, our DFT code and VASP differed by 0.01 eV per atom on average in the coupling's effect on the formation energy.", "The hull is built from a list of measured and predicted phases of these elements, in the same method. Most of those were relaxed by a learned potential and then loosely by DFT, which in a few left the potential's cell as it was.", "In our tests the cohesive energies of 22 transition metals missed by 0.4 eV per atom on average, and a compound carries its elements' errors in proportion.", "The states at the Fermi level are averaged over about 0.1 eV.", "A label such as Pt1 counts that element's sites, in the structure's order.", "The formation energy is relative to ferromagnetic fcc Ni, fcc Pt and fcc Al.", "Our list of phases has no other structure of this formula, so none was compared."], "values": {"formation_energy_eV_per_atom": -0.842, "energy_above_hull_meV_per_atom": 2, "cohesive_energy_eV_per_atom": 5.66, "band_gap_eV": 0.0, "states_at_fermi_level_per_eV_per_atom": 0.38, "unenhanced_sommerfeld_coefficient_mJ_per_K2_per_mol_of_atoms": 0.89, "density_g_per_cm3": 14.06, "volume_Å3_per_atom": 13.74, "magnetic_order": "none", "formation_energy_with_spin_orbit_eV_per_atom": -0.82, "band_gap_with_spin_orbit_eV": 0.0, "states_at_fermi_level_with_spin_orbit_per_eV_per_atom": 0.38, "dimensions_of_bonding": 3, "is_polar": false, "nearest_neighbours_Å": {"Pt–Al": 2.59, "Ni–Pt": 2.64}, "neighbours": {"Ni": "8 Pt (4 at 2.64 and 4 at 2.67 Å) and 4 Al at 2.70 Å [cuboctahedron]", "Pt1": "4 Al at 2.59 Å, 4 Ni at 2.64 Å and 4 Pt at 2.78 Å [cuboctahedron]", "Pt2": "6 Al (4 at 2.65 and 2 at 2.73 Å), 2 Ni at 2.67 Å and 4 Pt (2 at 2.76 and 2 at 2.78 Å) [cuboctahedron]", "Al": "8 Pt (2 at 2.59, 4 at 2.65 and 2 at 2.73 Å), 2 Ni at 2.70 Å and 2 Al at 2.92 Å [cuboctahedron]"}, "shortest_distances_of_other_pairs_Å": {"Ni–Ni": 3.57}, "lowest_mixture_of_other_formulas": [{"formula": "Pt2NiAl", "space_group": "P4/mmm", "share_of_atoms": 0.667, "formation_energy_eV_per_atom": -0.711, "structure_is_from": "Alexandria"}, {"formula": "PtAl", "space_group": "P2_13", "share_of_atoms": 0.333, "formation_energy_eV_per_atom": -1.11, "structure_is_from": "the Materials Project"}], "energy_above_that_mixture_meV_per_atom": 2}, "structure": {"cell": {"a": 3.903, "b": 11.834, "c": 3.57}, "sites": [["Ni", "2a", 0, 0, 0], ["Pt", "2c", 0.5, 0, 0.5], ["Pt", "4j", 0, 0.1674, 0.5], ["Al", "4i", 0, 0.3419, 0]], "relaxed_in": "r²SCAN", "before_relaxation": {"source": "a guess, made by putting other elements into another crystal's structure, and relaxing or resizing it with learned potentials", "space_group": "Cmmm", "cell": {"a": 3.923, "b": 11.822, "c": 3.561}, "sites": [["Ni", "2a", 0, 0, 0], ["Pt", "2c", 0.5, 0, 0.5], ["Pt", "4j", 0, 0.1676, 0.5], ["Al", "4i", 0, 0.3417, 0]]}}, "notes_on_the_results": {"notes": ["The relaxed crystal is itself among the listed phases, one built by analogy with a form of Fe₂NiPt₃.", "No lower state came from starting with parallel or opposed spins."]}, "run_times": {"relaxation_and_ground_state": ["The learned potential PET-OMat, first guess at the structure, which DFT may not use (6 atoms): 8 s on 4 vCPUs (AMD EPYC).", "Our DFT code, r²SCAN single point, 11 runs: from 8 s (6 atoms, 400 k-points, light settings) to 28 s (12 atoms, 200 k-points, spin-polarised, light settings) on 4 vCPUs (AMD EPYC), summing to 2.7 min.", "Our DFT code, r²SCAN single point, 2 runs (12 atoms, spin-polarised, light settings): 11 s (200 k-points) and 20 s (240 k-points) on 16 vCPUs (AMD EPYC).", "Our DFT code, r²SCAN relaxation (6 atoms, 448 k-points, 5 steps): 11 s on 4 vCPUs (AMD EPYC).", "Our DFT code, r²SCAN single point with band energies (6 atoms, 576 k-points, bands at 415 k-points): 10 s on 16 vCPUs (AMD EPYC).", "Our DFT code, r²SCAN single point with density of states (6 atoms, 256 k-points, 2,048-point k-mesh for the density of states): 19 s on 4 vCPUs (AMD EPYC).", "Our DFT code, r²SCAN+SOC single point with density of states (6 atoms, 256 k-points, 2,048-point k-mesh for the density of states): 16 s on 16 vCPUs (AMD EPYC).", "Together these used 29 vCPU-minutes."]}}